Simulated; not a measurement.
{"formula": "NiPS", "space_group": "Pbcn", "property": "band gap under pressure", "method": {"name": "r²SCAN+rVV10, from cells of slightly less and more volume with the shape and atoms relaxed, at 0 K", "program": "dft", "known_error": "In our tests of r²SCAN on nine mostly stiff crystals without moments, the gap's dE/d ln V was on average 1.0 eV from the measured one and its dE/dP 7 meV per GPa, though a soft crystal's error per GPa can be many times that."}, "notes": ["Its molecules, chains or layers are only weakly bound to one another, so the modulus, and any slope per GPa, is rough."], "caution": "Some of these results are doubtful; see the notes after them.", "values": {"gap_slope_with_pressure_meV_per_GPa": null, "gap_slope_with_log_volume_eV": null, "least_direct_gap_slope_with_log_volume_eV": 3.75, "hydrostatic_bulk_modulus_GPa": 51.9}, "structure": {"cell": {"a": 12.76, "b": 5.399, "c": 5.436}, "sites": [["Ni", "8d", 0.1179, 0.2499, 0.1482], ["P", "8d", 0.0859, 0.1214, 0.7786], ["S", "8d", 0.1528, 0.375, 0.5215]], "relaxed_in": "r²SCAN+rVV10", "starting_structure": "a guess, made by putting other elements into another crystal's structure, and relaxing or resizing it with learned potentials"}, "ground_state": {"method": "r²SCAN+rVV10", "program": "dft", "energy_above_hull_meV_per_atom": 3, "band_gap_eV": 0.68, "magnetic_order": "none"}, "notes_on_the_results": {"notes": ["With 2% less and more volume (steps of 0.02 in ln V), and the shape and atoms relaxed, the pressure changes by +1.16 and −0.92 GPa, which is a bulk modulus of 51.9 GPa. Each 1% of volume changes a by 0.85%, b by 0.06% and c by 0.09%.", "The r²SCAN+rVV10 gap changes by −103 meV when squeezed and by +90 meV when stretched. Those make no single slope. The squeezed side alone gives a dE/d ln V of 5.15 eV and the stretched side 4.50, and neither counts as a result.", "The least direct gap changes by −79 meV when squeezed and by +71 meV when stretched, so its dE/d ln V is 3.75 eV and its dE/dP is −72.3 meV per GPa.", "The remaining notes are on the crystal's structure and ground state.", "At its size, the gap in r²SCAN+rVV10 is typically 20 to 40% too narrow, by our tests, and can be under half the real one."]}, "run_times": {"this_property": ["r²SCAN+rVV10 relaxation in a fixed cell, 6 runs (24 atoms, 100 k-points): from 14 s (1 step) to 55 s (5 steps) on 16 vCPUs (Intel Xeon), summing to 3.3 min.", "r²SCAN+rVV10 single point with band energies, 3 runs (24 atoms, bands at 35 k-points): from 23 s (64 k-points) to 30 s (60 k-points) on 16 vCPUs (Intel Xeon), summing to 77 s.", "Together these used 73 vCPU-minutes."]}}